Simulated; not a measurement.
{"formula": "KCuMnBr5", "space_group": "C2/c", "property": "orbital make-up of the electronic states", "method": {"name": "r²SCAN+U+rVV10 (U = 1.7 eV on Mn), with Löwdin's projections of the states", "program": "our DFT code", "known_error": "In our tests on eleven compounds of Cr to Ni, VASP's U, which acts on other orbitals than our DFT code's, gave the d states 1 to 9 points more of the valence edge, in one made the lowest empty state another band's, and moved the d states' centre up by up to 0.4 eV and the anion's p down by up to 0.6 in the five where those were compared, while another choice of orbitals often changes a share by 10 to 60% of itself."}, "notes": ["Our DFT code projects the states on free atoms' orbitals, made orthogonal by Löwdin's method, and our own script averages over energy, so counts and shares are approximate.", "A shell's centre is the mean energy of the middle 80% of its filled states, over all its element's atoms, and its marks are the means around their 10% and 90% points. Its count includes its share of the bonds, so a formally empty shell has one too.", "Energies are from the Fermi level, and states are counted down to −12 eV, or −17 for K 3p and Br 4p. A shell may have gaps between its marks, so its centre is a mean and needn't be a level. Weight in a distant band can pull a mark far out, and the centre too.", "The U lowers the filled states of the shell that it acts on and raises the empty ones, so these figures depend on its size.", "Densities of states are of both spins, and are converged to about 5%, except beside narrow peaks and in dips. Those at the Fermi level are averaged over about 0.1 eV, so beside a steep edge they take in its tail.", "The empty d shell of K isn't projected on, though those of Ca, Sr and Ba are. So the other atoms' figures take in part of that weight, and can read up to about a fifth higher than they would beside one of those three.", "The rest of the states lies in shells that aren't named, such as most elements' outer s, or in no orbital, as between the atoms. Most metals' empty p shells aren't projected on, so their neighbours' counts and shares take in part of that weight.", "These states are calculated without spin–orbit coupling, which would split Br 4p.", "The remaining notes are on the crystal's structure and ground state.", "r²SCAN binds monovalent Cu in halides too weakly against divalent Cu and the metal, by 0.3 to 0.5 eV for each Cu atom in our tests against measurement. So it makes the real CuCl, CuBr and CuI unstable, and halides with less Cu too stable.", "r²SCAN+U+rVV10 can choose the wrong magnetic order, or give one to a crystal that really has none."], "caution": "The crystal's structure or ground state is in some doubt; see the notes after the results.", "values": {"filled_shells": {"K 3p": {"electrons_per_atom": 6.0, "centre_eV": -12.6, "lower_mark_eV": -12.7, "upper_mark_eV": -12.5}, "Cu 3d": {"electrons_per_atom": 9.5, "centre_eV": -2.22, "lower_mark_eV": -3.8, "upper_mark_eV": -0.8}, "Mn 3d": {"electrons_per_atom": 5.2, "centre_eV": -3.73, "lower_mark_eV": -4.6, "upper_mark_eV": -1.7}, "Br 4p": {"electrons_per_atom": 5.6, "centre_eV": -2.31, "lower_mark_eV": -4.3, "upper_mark_eV": -0.8}}, "states_at_the_fermi_level_per_eV_per_atom": 0.077, "mean_states_per_eV_per_atom_in_ranges_from_the_fermi_level": {"−1.5 to 0 eV": 1.04, "−0.3 to 0 eV": 0.2, "0 to 0.3 eV": 0.24, "0 to 1.5 eV": 0.083}, "shares_at_the_fermi_level_percent": {"Br 4p": 52, "Cu 3d": 39, "Mn 3d": 6, "the rest": 3}, "states_at_the_fermi_level_per_eV_per_atom_of_its_element": {"Cu 3d": 0.24, "Mn 3d": 0.037, "Br 4p": 0.065}}, "structure": {"cell": {"a": 8.409, "b": 12.283, "c": 9.679, "beta": 111.66}, "sites": [["K", "4e", 0, 0.3365, 0.25], ["Cu", "4e", 0, 0.6752, 0.25], ["Mn", "4a", 0, 0, 0], ["Br", "4e", 0, 0.0739, 0.25], ["Br", "8f", 0.09, 0.2069, 0.5961], ["Br", "8f", 0.1712, 0.4457, 0.9414]], "relaxed_in": "r²SCAN+U+rVV10 (U = 1.7 eV on Mn)", "starting_structure": "a calculated one from the Alexandria database"}, "ground_state": {"method": "r²SCAN+U+rVV10", "program": "our DFT code", "energy_above_hull_meV_per_atom": 64, "magnetic_order": "ferrimagnetic"}, "notes_on_the_results": {"notes": ["Within 1.5 eV of the Fermi level the density of states, per eV and atom and averaged over about 0.1 eV, is highest (2.04) at −1.35 eV. It stays above half of that from −2.28 to −0.63 eV, which reaches beyond those 1.5 eV. Within 1.5 eV of the Fermi level it is lowest (0.000) at the upper end of that range.", "The remaining notes are on the crystal's structure and ground state.", "The gap depends on the magnetic order: on the k-points of the final runs in r²SCAN+U+rVV10, an order with opposed spins at +7.9 meV per Mn has a gap of about 0.3 eV, where the given order has none.", "The electrons with a U may settle in several states, and this is the lowest that a search found in this cell.", "The crystal comes out as a metal with its U, which suits insulators: a U favours moments, and an order of charges or orbitals that would open a gap can be missed."]}, "run_times": {"this_property": ["Our DFT code, r²SCAN+U+rVV10 single point with density of states (16 atoms, 144 k-points, 800-point k-mesh for the density of states, spin-polarised): 4.0 min on 16 vCPUs (Intel Xeon)."]}}